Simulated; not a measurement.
{"formula": "AgBiZnO4", "space_group": "Imma", "property": "band gap", "method": {"name": "HSE06, without phonons or spin–orbit coupling, but for the values that name the coupling", "program": "dft", "known_error": "In our tests on 80 compounds of Cu or Ag, HSE06 missed the measured gap by 0.35 eV on average, and was usually too narrow."}, "notes": ["The change that spin–orbit coupling makes to the gap is from HSE06 made self-consistent with it.", "Coordinates of k are in the reciprocal axes of the conventional cell.", "The remaining notes are on the crystal's structure and ground state.", "r²SCAN puts Cu's and Ag's filled d levels too high, so such a compound's gap is typically 0.8 to 1.5 eV too narrow, and can close."], "caution": "Some of these results are doubtful; see the notes after them.", "values": {"band_gap_eV": 0.4, "gap_type": "indirect", "valence_top_at": "zone-boundary point k = (0.5, 0, 0.5)", "conduction_bottom_at": "Γ", "least_direct_gap_eV": 0.48, "least_direct_gap_at": "Γ", "band_gap_with_spin_orbit_eV": 0.37, "least_direct_gap_with_spin_orbit_eV": 0.43}, "structure": {"cell": {"a": 6.229, "b": 6.68, "c": 9.258}, "sites": [["Ag", "4e", 0, 0.25, 0.657], ["Bi", "4a", 0, 0, 0], ["Zn", "4c", 0.25, 0.25, 0.25], ["O", "8h", 0, 0.0414, 0.2242], ["O", "8i", 0.2252, 0.25, 0.0069]], "relaxed_in": "r²SCAN", "starting_structure": "a calculated one from the Alexandria database"}, "ground_state": {"method": "r²SCAN", "program": "dft", "energy_above_hull_meV_per_atom": 80, "band_gap_eV": 0.0, "band_gap_with_spin_orbit_eV": 0.0, "magnetic_order": "none"}, "notes_on_the_results": {"notes": ["In so narrow a gap the coupling may have inverted the bands, which this calculation doesn't check.", "The remaining notes are on the crystal's structure and ground state.", "Spin–orbit coupling takes the ground state's density of states at the Fermi level from 0.08 to 0.00 per eV per atom."]}, "run_times": {"this_property": ["HSE06 single point with band energies, 2 runs (14 atoms, 75 k-points): 24 s (bands at 8 k-points) and 25 s (bands at 4 k-points) on 16 vCPUs (AMD EPYC).", "HSE06 single point (14 atoms, 75 k-points): 22 s on 16 vCPUs (AMD EPYC).", "HSE06+SOC single point with band energies, 2 runs (14 atoms, 75 k-points): 1.9 min (bands at 2 k-points) and 1.9 min (bands at 4 k-points) on 32 vCPUs (AMD EPYC).", "Together these used 2.4 vCPU-hours."]}}